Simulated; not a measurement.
{"formula": "Sc2Zn15Ga2", "space_group": "R-3m", "property": "Bader charges", "method": {"name": "r²SCAN, with Bader's analysis of the density", "program": "our DFT code", "known_error": "In our tests on over 100 crystals, our DFT code's and VASP's mean charges of an element differed by 0.01 e in the median, and by about 0.3 e at most, in perchlorates, where our DFT code's match a calculation with all the electrons."}, "notes": ["Sites are numbered by element in the order of the structure's list, and are given only where an element's atoms differ by 0.05 e or more.", "A Bader charge is not an oxidation state: in a salt it's usually smaller, and in an alloy it also counts how the atoms share the space.", "Our own script averages the atoms' charges, and gives any maximum of the density on a bond between two like atoms of a non-metal or metalloid to those atoms.", "Electrons between the atoms, as in an electride, count as an atom's unless the density has a maximum there."], "values": {"mean_charges_e": {"Sc": 1.52, "Zn": -0.17, "Ga": -0.24}, "charges_of_unlike_sites_e": {"Zn1": -0.13, "Zn2": -0.18, "Zn3": -0.19}, "mean_basin_volumes_Å3": {"Sc": 12.8, "Zn": 15.1, "Ga": 17.6}}, "structure": {"cell": {"a": 8.845, "c": 12.741}, "sites": [["Sc", "6c", 0, 0, 0.3314], ["Zn", "9d", 0.5, 0, 0.5], ["Zn", "18f", 0.3165, 0, 0], ["Zn", "18h", 0.1606, 0.8394, 0.4911], ["Ga", "6c", 0, 0, 0.0992]], "relaxed_in": "r²SCAN", "starting_structure": "a calculated one from the Alexandria database"}, "ground_state": {"method": "r²SCAN", "program": "our DFT code", "energy_above_hull_meV_per_atom": 18, "magnetic_order": "none"}, "run_times": {"this_property": ["Our DFT code, r²SCAN single point with Bader charges (19 atoms, 400 k-points): 20 s on 16 vCPUs (AMD EPYC)."]}}